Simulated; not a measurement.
{"formula": "Li3Au3Zn2", "space_group": "Immm", "property": "orbital make-up of the electronic states", "method": {"name": "r²SCAN, with Löwdin's projections of the states", "program": "our DFT code", "known_error": "In our tests on 61 crystals, our DFT code and VASP agreed within 0.05 eV on a centre and 1 point on a share nine times in ten, but another choice of orbitals often changes a share by 10 to 60% of itself, and typically moves a centre by 0.1 eV, or by 0.3 for an early metal's d and 0.7 for a metal's p."}, "notes": ["Our DFT code projects the states on free atoms' orbitals, made orthogonal by Löwdin's method, and our own script averages over energy, so counts and shares are approximate.", "A shell's centre is the mean energy of the middle 80% of its filled states, over all its element's atoms, and its marks are the means around their 10% and 90% points. Its count includes its share of the bonds, so a formally empty shell has one too.", "In our tests against measurement (in arXiv:1505.05245 and arXiv:2007.11150), r²SCAN put the d states of Zn and Cd 1.6 to 3.2 eV too high.", "Energies are from the Fermi level, and states are counted down to −12 eV, or −17 for Zn 3d. A shell may have gaps between its marks, so its centre is a mean and needn't be a level. Weight in a distant band can pull a mark far out, and the centre too.", "Densities of states are of both spins, and are converged to about 5%, except beside narrow peaks and in dips. Those at the Fermi level are averaged over about 0.1 eV, so beside a steep edge they take in its tail.", "These states are calculated without spin–orbit coupling, which would split Au 5d."], "caution": "Some of these results are doubtful; see the notes after them.", "structure": {"cell": {"a": 3.867, "b": 3.945, "c": 15.545}, "sites": [["Li", "2a", 0, 0, 0], ["Li", "4j", 0.5, 0, 0.3755], ["Au", "2c", 0.5, 0.5, 0], ["Au", "4j", 0.5, 0, 0.1323], ["Zn", "4i", 0, 0, 0.2514]], "relaxed_in": "r²SCAN", "starting_structure": "a calculated one from the Alexandria database"}, "values": {"filled_shells": {"Au 5d": {"electrons_per_atom": 9.8, "centre_eV": -4.88, "lower_mark_eV": -6.2, "upper_mark_eV": -3.6}, "Zn 3d": {"electrons_per_atom": 10.0, "centre_eV": -7.76, "lower_mark_eV": -8.1, "upper_mark_eV": -6.9}}, "states_at_the_fermi_level_per_eV_per_atom": 0.22, "mean_states_per_eV_per_atom_in_ranges_from_the_fermi_level": {"−1.5 to 0 eV": 0.23, "−0.3 to 0 eV": 0.21, "0 to 0.3 eV": 0.24, "0 to 1.5 eV": 0.25}, "shares_at_the_fermi_level_percent": {"Au 5d": 8, "the rest": 92}, "states_at_the_fermi_level_per_eV_per_atom_of_its_element": {"Au 5d": 0.048, "Zn 3d": 0.004}}, "ground_state": {"method": "r²SCAN", "program": "our DFT code", "energy_above_hull_meV_per_atom": 2, "magnetic_order": "none"}, "notes_on_the_results": {"notes": ["Within 1.5 eV of the Fermi level the density of states, per eV and atom and averaged over about 0.1 eV, is highest (0.28) at +0.70 eV. Within 1.5 eV of the Fermi level it is lowest (0.21) at the lower end of that range.", "The rest of the states lies in shells that aren't named, such as most elements' outer s, or in no orbital, as between the atoms. At the Fermi level it is so large that the named shells are a poor description. Most metals' empty p shells aren't projected on, so their neighbours' counts and shares take in part of that weight."]}, "run_times": {"this_property": ["Our DFT code, r²SCAN single point with density of states (8 atoms, 10×10×10 k-mesh, 18×18×18 k-mesh for the density of states): 42 s on 16 vCPUs (Intel Xeon)."]}}